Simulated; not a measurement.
{"formula": "Bi2Cu2O2TeS", "space_group": "P4mm", "property": "refractive index and optical absorption", "method": {"name": "r²SCAN by independent particles, moved to HSE06's gap, without excitons, local fields, phonons or spin–orbit coupling", "program": "dft", "known_error": "In our test on PbTe, whose gap spin–orbit coupling nearly closes, this method falsely made it a solar cell of 28% efficiency."}, "notes": ["If p, d or f levels of Bi and Te form a band edge, spin–orbit coupling mixes them, which can brighten a weak or forbidden transition, though not one that parity forbids, and can shrink the spread between polarisations.", "The onsets share the error of HSE06's gap. In our tests on 56 compounds of Tl, Pb or Bi, HSE06 without spin–orbit coupling missed the measured gap by 0.5 eV on average, and was usually too wide.", "The remaining notes are on the crystal's structure and ground state.", "r²SCAN binds monovalent Cu in oxides too weakly against divalent Cu and the metal, by about 0.1 eV for each Cu atom in our test against measurement. So it makes Cu₂O unstable against CuO and Cu, though the real one is stable.", "The ground state's two gaps alone don't show whether spin–orbit coupling has inverted the bands.", "r²SCAN puts Cu's and Ag's filled d levels too high, so such a compound's gap is typically 0.6 to 1.1 eV too narrow, and can close.", "With spin–orbit coupling a gap in r²SCAN is usually too narrow, unless the bands are inverted, so it needn't be nearer the real one than the gap without."], "caution": "Some of these results are doubtful; see the notes after them.", "values": {"refractive_index_at_long_wavelengths": 3.46, "electronic_permittivity": 12.0, "refractive_index_at_589_nm": 4.56, "refractive_index_at_589_nm_by_polarisation": {"across c": 4.63, "along c": 4.41}, "birefringence_at_long_wavelengths": 0.153, "birefringence_at_589_nm": 0.221, "abbe_number": null, "onset_of_direct_absorption_at_1_per_μm_eV": 1.11, "onset_above_band_gap_eV": 0.56, "onset_of_direct_absorption_at_10_per_μm_eV": 2.03, "direct_absorption_at_589_nm_per_μm": 14, "efficiency_of_an_ideal_solar_cell_0.5_μm_thick_by_direct_absorption_percent": 11.4}, "structure": {"cell": {"a": 3.95, "c": 9.153}, "sites": [["Bi", "1a", 0, 0, 0], ["Bi", "1b", 0.5, 0.5, 0.2714], ["Cu", "2c", 0.5, 0, 0.6741], ["O", "2c", 0.5, 0, 0.1291], ["Te", "1a", 0, 0, 0.4708], ["S", "1b", 0.5, 0.5, 0.8112]], "relaxed_in": "r²SCAN", "starting_structure": "a calculated one from the Open Quantum Materials Database"}, "ground_state": {"method": "r²SCAN", "program": "dft", "energy_above_hull_meV_per_atom": 20, "magnetic_order": "none"}, "notes_on_the_results": {"notes": ["Spin–orbit coupling takes much of HSE06's least direct gap, so this spectrum, which lacks it, may be far from the real one.", "Every transition is moved up by 0.41 eV, which makes the least direct gap 0.90 eV, as in HSE06. The band gap in HSE06 is 0.55 eV, and without phonons nothing is absorbed between the two.", "The transition across r²SCAN's least direct gap, at Z, is weak: its Kane energy 2|p|²/m is 0.32 eV, as a mean over polarisations (0.49 across c and 0.00 along c). That is summed over the 2 transitions within about 0.03 eV of the lowest. The first transition at that point whose mean Kane energy is 1 eV or more lies 0.68 eV higher.", "Some polarisation reaches 1 per μm at 1.05 eV, and at 1.42 eV all of them do, a spread of 0.37 eV. By axis, it is first reached at 1.05 eV across c and 1.42 eV along c.", "Up to 8 eV, the mean ε₂, smoothed, has peaks of 15 at 3.1 eV and 11 at 6.6 eV.", "Light of 589 nm lies above the direct gap, so the index there is the real part of a complex one, which we haven't tested and which can change fast with the wavelength. The mean index doesn't rise from 656 nm to 486, where it is 4.23 and 4.08, so it has no Abbe number.", "Sunlight (AM1.5G) offers 64.7 mA/cm² above the band gap of 0.55 eV, of which a film 500 nm thick on a mirror, with no reflection at its front, absorbs 44.3 by direct transitions. With only the radiative loss of a perfect absorber with that gap, a film's efficiency would be 11.4%. With so indirect a gap a real film also absorbs with a phonon's help, as silicon does, and could be far more efficient.", "Spin–orbit coupling, which is left out, narrows the least direct gap by 0.49 eV, and may move the onsets by as much. A solar cell's efficiency could be far from this one.", "Spin–orbit coupling may invert these bands, which would make this spectrum's edge false."]}, "run_times": {"this_property": ["HSE06 single point with band energies, 2 runs (8 atoms, 147 k-points, bands at 5 k-points): 29 to 43 s each on 16 vCPUs (AMD EPYC).", "HSE06 single point (8 atoms, 147 k-points): 44 s on 16 vCPUs (AMD EPYC).", "r²SCAN single point with independent-particle optics, 2 runs (8 atoms, 256 k-points): 23 s (1 k-point for the optics, 11 empty bands) and 3.0 min (29 empty bands) on 4 vCPUs (AMD EPYC).", "Together these used 45 vCPU-minutes."]}}